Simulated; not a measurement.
{"formula": "K2SCl4", "space_group": "I4/mmm", "property": "relaxed structure and formation energy", "method": {"name": "r²SCAN+rVV10", "program": "dft"}, "notes": ["A learned potential took the relaxation's first steps, and DFT finished it. No distortion of lower symmetry was looked for, except any that an order of spins or orbitals brings, so the crystal may be unstable against one.", "The hull is built from a list of measured and predicted phases of these elements, in the same method. Most of those were relaxed by a learned potential and then loosely by DFT, which in a few left the potential's cell as it was.", "The formation energy is relative to bcc K, orthorhombic S₈ and Cl₂ molecules.", "Our list of phases has no other structure of this formula, so none was compared.", "The gap of a halide in r²SCAN+rVV10 is typically 25 to 35% too narrow, by our tests."], "values": {"formation_energy_eV_per_atom": -1.396, "energy_above_hull_meV_per_atom": 61, "cohesive_energy_eV_per_atom": 2.85, "band_gap_eV": 2.43, "gap_is_direct": false, "least_direct_gap_eV": 2.51, "density_g_per_cm3": 2.13, "volume_Å3_per_atom": 28.13, "magnetic_order": "none", "dimensions_of_bonding": 3, "is_polar": false, "nearest_neighbours_Å": {"S–Cl": 2.36, "K–Cl": 3.19}, "neighbours": {"K": "8 Cl at 3.19 Å [KCl₈ cube]", "S": "4 Cl at 2.36 Å", "Cl": "1 S at 2.36 Å and 4 K at 3.19 Å"}, "lowest_mixture_of_other_formulas": [{"formula": "K2SCl6", "space_group": "Fm-3m", "share_of_atoms": 0.429, "formation_energy_eV_per_atom": -1.245, "structure_is_by_analogy": true}, {"formula": "KCl", "space_group": "Fm-3m", "share_of_atoms": 0.381, "formation_energy_eV_per_atom": -2.288, "structure_is_from": "the Materials Project"}, {"formula": "S2Cl2", "space_group": "Fdd2", "share_of_atoms": 0.191, "formation_energy_eV_per_atom": -0.269, "structure_is_from": "the Materials Project"}], "energy_above_that_mixture_meV_per_atom": 61}, "structure": {"cell": {"a": 6.959, "c": 8.132}, "sites": [["K", "4d", 0, 0.5, 0.25], ["S", "2a", 0, 0, 0], ["Cl", "8h", 0.2401, 0.2401, 0]], "relaxed_in": "r²SCAN+rVV10", "before_relaxation": {"source": "a calculated one from the Alexandria database", "space_group": "I4/mmm", "cell": {"a": 7.158, "c": 8.476}, "sites": [["K", "4d", 0, 0.5, 0.25], ["S", "2a", 0, 0, 0], ["Cl", "8h", 0.2342, 0.2342, 0]]}}, "notes_on_the_results": {"notes": ["The relaxed crystal is itself among the listed phases, one from Alexandria.", "No moments survive from a start with parallel spins.", "The band gap is indirect, from the zone-boundary point k = (0.5, 0.5, 0.5) to a point near k = (0.51, 0, 0). The least direct gap lies at a point near k = (0.53, 0, 0). Here k is in the reciprocal axes of the conventional cell."], "on_the_method": {"known_error": "On compounds with a large volume per atom in our tests, it missed measured formation enthalpies by 0.06 eV per atom and volumes by 1.7% on average. Its competing phases and elements may have used any of our builds. Put on one zero, their energies agreed within 0.13 meV per atom in nine of ten, but about one magnetic run in fifty ended in another state."}}, "run_times": {"relaxation_and_ground_state": ["The learned potential PET-MAD, first guess at the structure, which DFT may not use (7 atoms): 11 s on 4 vCPUs (AMD EPYC).", "r²SCAN+rVV10 single point, 2 runs (7 atoms): 6 s (75 k-points, spin-polarised) and 7 s (192 k-points) on 4 vCPUs (Intel Xeon).", "r²SCAN+rVV10 relaxation (7 atoms, 75 k-points, 5 steps): 9 s on 4 vCPUs (Intel Xeon).", "r²SCAN+rVV10 single point with band energies, 2 runs (7 atoms, 75 k-points): 9 s (bands at 27 k-points) and 12 s (bands at 61 k-points) on 4 vCPUs (Intel Xeon).", "Together these used 3.6 vCPU-minutes."]}}